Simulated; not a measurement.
{"formula": "C16H14S4", "space_group": "P2_1/c", "property": "Bader charges", "method": {"name": "r²SCAN+rVV10, with Bader's analysis of the density", "program": "our DFT code", "known_error": "In our tests on over 100 crystals, our DFT code's and VASP's mean charges of an element differed by 0.01 e in the median, and by about 0.3 e at most, in perchlorates, where our DFT code's match a calculation with all the electrons."}, "notes": ["Sites are numbered by element in the order of the structure's list, and are given only where an element's atoms differ by 0.05 e or more.", "A Bader charge is not an oxidation state: in a salt it's usually smaller, and in an alloy it also counts how the atoms share the space.", "Our own script averages the atoms' charges, and gives any maximum of the density on a bond between two like atoms of a non-metal or metalloid to those atoms.", "The remaining notes are on the crystal's structure and ground state.", "In a crystal of molecules, the gap in r²SCAN+rVV10 was typically 35 to 45% narrower than by G₀W₀ in our tests."], "values": {"mean_charges_e": {"C": -0.1, "H": 0.07, "S": 0.16}, "charges_of_unlike_sites_e": {"C1": -0.11, "C2": -0.55, "C3": -0.04, "C4": -0.01, "C5": -0.03, "C6": -0.03, "C7": -0.04, "C8": -0.03}, "mean_basin_volumes_Å3": {"C": 10.6, "H": 6.2, "S": 28.0}}, "structure": {"cell": {"a": 10.047, "b": 8.693, "c": 8.829, "beta": 106.9}, "sites": [["C", "4e", 0.0246, 0.0384, 0.0806], ["C", "4e", 0.199, 0.7235, 0.404], ["C", "4e", 0.2244, 0.0044, 0.4739], ["C", "4e", 0.2617, 0.624, 0.8989], ["C", "4e", 0.2808, 0.1476, 0.4613], ["C", "4e", 0.3569, 0.6046, 0.8117], ["C", "4e", 0.3741, 0.1657, 0.3729], ["C", "4e", 0.4116, 0.0392, 0.2977], ["H", "4e", 0.014, 0.0217, 0.832], ["H", "4e", 0.1378, 0.0447, 0.1219], ["H", "4e", 0.1536, 0.5085, 0.0451], ["H", "4e", 0.253, 0.2461, 0.5211], ["H", "4e", 0.384, 0.7036, 0.7523], ["H", "4e", 0.4183, 0.2219, 0.8641], ["H", "4e", 0.4838, 0.0526, 0.2279], ["S", "4e", 0.032, 0.7357, 0.4245], ["S", "4e", 0.277, 0.561, 0.3852]], "relaxed_in": "r²SCAN+rVV10", "starting_structure": "a measured one from the Crystallography Open Database"}, "ground_state": {"method": "r²SCAN+rVV10", "program": "our DFT code", "energy_above_hull_meV_per_atom": 160, "magnetic_order": "none"}, "run_times": {"this_property": ["Our DFT code, r²SCAN+rVV10 single point with Bader charges (68 atoms, 60 k-points): 37 s on 16 vCPUs (Intel Xeon)."]}}